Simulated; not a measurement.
{"formula": "La2ScAlO6", "space_group": "P2_1/c", "property": "band gap under pressure", "method": {"name": "r²SCAN, from cells of slightly less and more volume with the shape and atoms relaxed, at 0 K", "program": "dft", "known_error": "In our tests of r²SCAN on nine mostly stiff crystals without moments, the gap's dE/d ln V was on average 1.0 eV from the measured one and its dE/dP 7 meV per GPa, though a soft crystal's error per GPa can be many times that."}, "notes": ["The remaining notes are on the crystal's structure and ground state.", "The gap in r²SCAN is typically 20 to 30% too narrow, by our tests."], "caution": "Some of these results are doubtful; see the notes after them.", "structure": {"cell": {"a": 5.555, "b": 5.548, "c": 9.593, "beta": 125.12}, "sites": [["La", "4e", 0.257, 0.0227, 0.7509], ["Sc", "2a", 0, 0, 0], ["Al", "2d", 0.5, 0, 0.5], ["O", "4e", 0.1869, 0.0118, 0.2605], ["O", "4e", 0.2743, 0.7136, 0.0391], ["O", "4e", 0.3273, 0.2322, 0.0394]], "relaxed_in": "r²SCAN", "starting_structure": "a calculated one from the Alexandria database"}, "values": {"gap_slope_with_pressure_meV_per_GPa": null, "gap_slope_with_log_volume_eV": null, "least_direct_gap_slope_with_log_volume_eV": null, "hydrostatic_bulk_modulus_GPa": 178}, "ground_state": {"method": "r²SCAN", "program": "dft", "energy_above_hull_meV_per_atom": 17, "band_gap_eV": 4.83, "magnetic_order": "none"}, "notes_on_the_results": {"notes": ["With 2% less and more volume (steps of 0.02 in ln V), and the shape and atoms relaxed, the pressure changes by +3.70 and −3.40 GPa, which is a bulk modulus of 178 GPa. Each 1% of volume changes a by 0.24%, b by 0.39% and c by 0.32%, and the angles too.", "The r²SCAN gap changes by +26 meV when squeezed and by −45 meV when stretched. Those make no single slope. The squeezed side alone gives a dE/d ln V of −1.28 eV and the stretched side −2.23, and neither counts as a result.", "The least direct gap changes by +29 meV when squeezed and by −48 meV when stretched. Those make no single slope. The squeezed side alone gives a dE/d ln V of −1.47 eV and the stretched side −2.40, and neither counts as a result."]}, "run_times": {"this_property": ["r²SCAN relaxation in a fixed cell, 7 runs (20 atoms, 150 k-points): from 10 s (1 step) to 22 s (3 steps) on 16 vCPUs (AMD EPYC), summing to 2.1 min.", "r²SCAN single point with band energies, 3 runs (20 atoms, 36 k-points, bands at 47 k-points): 8 to 11 s each on 16 vCPUs (AMD EPYC), summing to 27 s.", "Together these used 41 vCPU-minutes."]}}